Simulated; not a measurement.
{"formula": "CaB2O2(OH)4", "space_group": "C2/c", "property": "orbital make-up of the electronic states", "method": {"name": "r²SCAN, with Löwdin's projections of the states", "program": "our DFT code", "known_error": "In our tests on 61 crystals, our DFT code and VASP agreed within 0.05 eV on a centre and 1 point on a share nine times in ten, but another choice of orbitals often changes a share by 10 to 60% of itself, and typically moves a centre by 0.1 eV, or by 0.3 for an early metal's d and 0.7 for a metal's p."}, "notes": ["Our DFT code projects the states on free atoms' orbitals, made orthogonal by Löwdin's method, and our own script averages over energy, so counts and shares are approximate.", "A shell's centre is the mean energy of the middle 80% of its filled states, over all its element's atoms, and its marks are the means around their 10% and 90% points. Its count includes its share of the bonds, so a formally empty shell has one too.", "What a shell has below the lowest energy that is counted, as in the 2s bands of N, O and F, is left out, so its count can be short.", "Energies are from the valence-band top, and states are counted down to −12 eV. A shell may have gaps between its marks, so its centre is a mean and needn't be a level. Weight in a distant band can pull a mark far out, and the centre too.", "The shares of the highest filled and the lowest empty state are means over any states that are degenerate with them. Those within 0.3 eV can differ, since a flatter band nearby can outweigh that state.", "The empty d shell of Ca is projected on for the shares, and not for the counts.", "The d shell of Ca is wide enough to take in part of the neighbours' states, so its weight in the filled states can be too high.", "The remaining notes are on the crystal's structure and ground state.", "The gap in r²SCAN is typically 20 to 30% too narrow, by our tests."], "caution": "Some of these results are doubtful; see the notes after them.", "structure": {"cell": {"a": 10.02, "b": 9.524, "c": 4.42, "beta": 90.97}, "sites": [["Ca", "4e", 0, 0.2101, 0.25], ["H", "8f", 0.1149, 0.4759, 0.369], ["H", "8f", 0.2025, 0.2801, 0.7262], ["B", "8f", 0.2082, 0.0689, 0.8113], ["O", "8f", 0.1429, 0.2007, 0.7061], ["O", "8f", 0.142, 0.4166, 0.1997], ["O", "8f", 0.1669, 0.049, 0.1238]], "relaxed_in": "r²SCAN", "starting_structure": "a measured one from the Crystallography Open Database"}, "values": {"filled_shells": {"H 1s": {"electrons_per_atom": 0.4, "centre_eV": -5.93, "lower_mark_eV": -7.5, "upper_mark_eV": -3.0}, "B 2p": {"electrons_per_atom": 1.1, "centre_eV": -5.2, "lower_mark_eV": -7.1, "upper_mark_eV": -2.4}, "O 2p": {"electrons_per_atom": 5.0, "centre_eV": -2.83, "lower_mark_eV": -6.8, "upper_mark_eV": -0.5}}, "shares_within_0.3_eV_of_the_valence_band_top_percent": {"O 2p": 97, "Ca 3d": 1, "the rest": 2}, "shares_within_0.3_eV_of_the_conduction_band_bottom_percent": {"H 1s": 26, "O 2p": 5, "Ca 3d": 3, "B 2p": 2, "the rest": 65}, "shares_of_the_highest_filled_state_percent": {"O 2p": 98, "Ca 3d": 1, "the rest": 1}, "shares_of_the_lowest_empty_state_percent": {"H 1s": 25, "O 2p": 4, "Ca 3d": 2, "B 2p": 1, "the rest": 68}}, "ground_state": {"method": "r²SCAN", "program": "our DFT code", "energy_above_hull_meV_per_atom": 0, "magnetic_order": "none"}, "notes_on_the_results": {"notes": ["The rest of the states lies in shells that aren't named, such as most elements' outer s, or in no orbital, as between the atoms. At the conduction-band bottom it is so large that the named shells are a poor description. Most metals' empty p shells aren't projected on, so their neighbours' counts and shares take in part of that weight."]}, "run_times": {"this_property": ["Our DFT code, r²SCAN single point with density of states, 2 runs (26 atoms, 96 k-points, 832-point k-mesh for the density of states): 22 to 33 s each on 16 vCPUs (AMD EPYC).", "Of these, the runs added for the analysis of the shells (methods run: r²SCAN) used 8.8 vCPU-minutes.", "Of these, the runs added for the analysis of the band edges (methods run: r²SCAN) used 5.9 vCPU-minutes.", "A calculation may also rest on runs that weren't added for it."]}}